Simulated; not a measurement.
{"formula": "KAgNi2F6", "space_group": "P4/mmm", "property": "band gap", "method": {"name": "HSE06, without phonons or spin–orbit coupling", "program": "dft", "known_error": "In our tests on 44 magnetic insulators of 3d metals, HSE06 missed the measured gap, mostly an edge of absorption, by 0.7 eV on average, and was usually too wide."}, "notes": ["Whether the gap is direct is judged in the zone of the magnetic cell, which is twice as large as the crystal's primitive cell and folds its bands.", "Excitations within a partly filled d shell can absorb light far below this gap.", "The remaining notes are on the crystal's structure and ground state.", "r²SCAN+U can choose the wrong magnetic order, or give one to a crystal that really has none."], "structure": {"cell": {"a": 3.978, "c": 7.951}, "sites": [["K", "1a", 0, 0, 0], ["Ag", "1b", 0, 0, 0.5], ["Ni", "2h", 0.5, 0.5, 0.2525], ["F", "1c", 0.5, 0.5, 0], ["F", "1d", 0.5, 0.5, 0.5], ["F", "4i", 0, 0.5, 0.2549]], "relaxed_in": "r²SCAN+U (U = 2.4 eV on Ni)", "starting_structure": "a calculated one, made by putting other elements into a structure from the Materials Project or the Crystallography Open Database and relaxing it with the learned potential PET-OMat"}, "values": {"band_gap_eV": 4.77, "gap_type": "indirect, but nearly direct", "least_direct_gap_eV": 4.78, "sizes_of_the_largest_moments_within_atomic_spheres_μB": {"Ni": 1.74}}, "ground_state": {"method": "r²SCAN+U", "program": "dft", "energy_above_hull_meV_per_atom": 14, "band_gap_eV": 3.5, "magnetic_order": "antiferromagnetic"}, "run_times": {"this_property": ["HSE06 single point (20 atoms, 32 k-points, spin-polarised): 32 s on 16 vCPUs (AMD EPYC)."]}}